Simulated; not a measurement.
{"formula": "Ca8CuAg2", "space_group": "Cm", "property": "Bader charges", "method": {"name": "r²SCAN, with Bader's analysis of the density", "program": "our DFT code", "known_error": "In our tests on over 100 crystals, our DFT code's and VASP's mean charges of an element differed by 0.01 e in the median, and by about 0.3 e at most, in perchlorates, where our DFT code's match a calculation with all the electrons."}, "notes": ["Sites are numbered by element in the order of the structure's list, and are given only where an element's atoms differ by 0.05 e or more.", "A Bader charge is not an oxidation state: in a salt it's usually smaller, and in an alloy it also counts how the atoms share the space.", "Our own script averages the atoms' charges, and gives any maximum of the density on a bond between two like atoms of a non-metal or metalloid to those atoms.", "Electrons between the atoms, as in an electride, count as an atom's unless the density has a maximum there."], "structure": {"cell": {"a": 8.965, "b": 13.545, "c": 6.512, "beta": 110.7}, "sites": [["Ca", "2a", 0, 0, 0], ["Ca", "2a", 0.2929, 0, 0.6301], ["Ca", "4b", 0.1401, 0.2959, 0.8045], ["Ca", "4b", 0.3556, 0.3718, 0.4064], ["Ca", "4b", 0.4351, 0.1301, 0.1914], ["Cu", "2a", 0.6442, 0, 0.0201], ["Ag", "4b", 0.1541, 0.1871, 0.3257]], "relaxed_in": "r²SCAN", "starting_structure": "a calculated one from the Alexandria database"}, "values": {"mean_charges_e": {"Ca": 1.03, "Cu": -2.73, "Ag": -2.75}, "charges_of_unlike_sites_e": {"Ca1": 1.18, "Ca2": 1.18, "Ca3": 1.13, "Ca4": 0.79, "Ca5": 1.01}, "mean_basin_volumes_Å3": {"Ca": 23.5, "Cu": 57.5, "Ag": 62.1}}, "ground_state": {"method": "r²SCAN", "program": "our DFT code", "energy_above_hull_meV_per_atom": 90, "magnetic_order": "none"}, "run_times": {"this_property": ["Our DFT code, r²SCAN single point with Bader charges (11 atoms, 252 k-points): 20 s on 16 vCPUs (AMD EPYC)."]}}